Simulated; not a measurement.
{"material": "Mo(110) on NaCl(110) (rock salt structure)", "family": "metal films on oxides and halides", "design": {"metal": "Mo(110)", "substrate": "NaCl(110)"}, "interface": "Mo(110) on NaCl(110) (rock salt structure)", "metal_structure": "bcc", "model": "A clean film on a clean face, at 0 K. It is strained to a common cell with at least six of its atoms to a layer, and never to a smaller one or a multiple of that, even where the two lattices match, so it usually meets the face at many different sites. The work of adhesion is the work to part them, or twice the metal's surface energy if that is less. The contact angle follows from it by the Young–Dupré equation.", "method": "r²SCAN+rVV10 with PAW at 450 eV, in the DFT code. The learned potential PET-MAD searched for the face's reconstruction and the film's placing, and DFT relaxed the lowest that it found, with the ceramic's lower half held and the film's outer layers rigid. There is no dipole correction. Each material's crystal and surface energy, and an insulator's band edges, were calculated once beforehand, and aren't among this design's timed runs.", "check_against_measurements": {"summary": "The work of adhesion was compared with published wetting, mostly read at second hand (Harding 1970, Ogino 1973, Li 1992, Gladkikh 2015, and others). Nearly all is of liquid drops, whose works were divided by 0.78, the median ratio of the liquids' measured tensions to the calculated surface energies. On 46 pairs, changes were 0.73 J/m² off, against 0.84 for predicting none, but changes of substrate alone were no better than predicting none, and Fe, Co and Ni on silica came out about 1 J/m² too low. So the least change is supported only for a change of metal. A single contact angle, fitted to all pairs, does better, at 0.60. Pairs that reacted in the laboratory were left out, though some are allowed here, such as Ti on MgO. The angle was not scored, and the height and the barrier are unchecked. Three pairs that were found later, on Y₂O₃ and BaTiO₃, were missed by 0.4 to 0.6 J/m², and leave those figures nearly as they are. Only 16 of the listed crystals were compared, so the rest are unchecked, as are films of Sb, Bi and compounds.", "properties": {"work of adhesion": {"bar": "missed, with an error in a change of 0.73 J/m² where at most 0.45 was allowed, and 73% of signs right where 80% were needed", "least_change_taken_as_resolved": "0.8 J/m²"}}, "failed": {"a work of adhesion's change between two substrates": "an error in a change of 0.68 J/m², against a bar of 0.45 and 0.60 for predicting no change"}}, "work_of_adhesion_J_per_m2": 0.65, "work_to_part_J_per_m2": 0.65, "work_to_part_before_sides_relax_J_per_m2": 0.76, "work_to_part_by_PET_MAD_J_per_m2": 0.4, "contact_angle_degrees": 144, "metal_surface_energy_J_per_m2": 3.37, "ceramic_surface_energy_mean_of_both_faces_J_per_m2": 0.47, "first_layer_above_highest_ceramic_atom_angstrom": 2.38, "first_layer_to_nearest_ceramic_atom": {"Mo–Na": {"least_angstrom": 3.04, "mean_angstrom": 3.46}, "Mo–Cl": {"least_angstrom": 2.69, "mean_angstrom": 3.22}}, "area_angstrom2": 131.5, "film_principal_strains": [-0.0048, -0.0048], "angle_as_laid_between_film_shortest_in_plane_bond_and_face_shortest_repeat_degrees": 6.2, "k_mesh": [4, 2, 1], "electron_barrier_with_HSE06_edges_eV": 1.79, "ceramic_HSE06_gap_on_its_mesh_eV": 6.65, "barrier_range_over_the_middle_atoms_eV": 0.4, "barrier_definition": "The bulk's HSE06 conduction edge, lined up on the electrostatic potential at the slab's middle atoms, less the slab's r²SCAN+rVV10 Fermi level. The range is the span of those atoms' line-ups. That span is between single sites of a thin, relaxed slab, and isn't the mean's error. In 101 test designs the innermost atoms alone moved the mean by at most about 0.25 eV.", "bulk_HSE06_and_r2SCAN_edges_seconds_on_16_CPUs": 3, "structure_relaxed_by_PET_MAD": {"cell_angstrom": [[3.937, 5.567, 0.0], [-15.746, 11.134, 0.0], [0.0, 0.0, 28.295]], "elements": ["Na", "Na", "Na", "Na", "Na", "Na", "Cl", "Cl", "Cl", "Cl", "Cl", "Cl", "Na", "Na", "Na", "Na", "Na", "Na", "Cl", "Cl", "Cl", "Cl", "Cl", "Cl", "Na", "Na", "Na", "Na", "Na", "Na", "Cl", "Cl", "Cl", "Cl", "Cl", "Cl", "Na", "Na", "Na", "Na", "Na", "Na", "Cl", "Cl", "Cl", "Cl", "Cl", "Cl", "Na", "Na", "Na", "Na", "Na", "Na", "Cl", "Cl", "Cl", "Cl", "Cl", "Cl", "Mo", "Mo", "Mo", "Mo", "Mo", "Mo", "Mo", "Mo", "Mo", "Mo", "Mo", "Mo", "Mo", "Mo", "Mo", "Mo", "Mo", "Mo", "Mo", "Mo", "Mo", "Mo", "Mo", "Mo", "Mo", "Mo", "Mo", "Mo", "Mo", "Mo", "Mo", "Mo", "Mo", "Mo", "Mo", "Mo", "Mo", "Mo", "Mo", "Mo", "Mo", "Mo", "Mo", "Mo", "Mo", "Mo", "Mo", "Mo", "Mo", "Mo", "Mo", "Mo", "Mo", "Mo", "Mo", "Mo", "Mo", "Mo", "Mo", "Mo", "Mo", "Mo", "Mo", "Mo", "Mo", "Mo", "Mo", "Mo", "Mo", "Mo", "Mo", "Mo", "Mo", "Mo", "Mo", "Mo"], "positions_angstrom": [[-9.847, 13.923, 5.679], [-5.91, 8.356, 5.679], [-9.847, 8.356, 5.679], [-1.974, 8.356, 5.679], [1.963, 2.788, 5.679], [-1.974, 2.788, 5.679], [-9.835, 11.134, 5.5], [-5.898, 5.567, 5.5], [-5.898, 11.134, 5.5], [-1.961, 5.567, 5.5], [-13.771, 11.134, 5.5], [1.975, 5.567, 5.5], [-11.8, 11.137, 7.423], [-7.864, 5.57, 7.423], [-7.864, 11.137, 7.423], [-3.927, 5.57, 7.423], [-15.737, 11.137, 7.423], [0.01, 5.57, 7.423], [-11.81, 13.918, 7.505], [-7.873, 8.351, 7.505], [-11.81, 8.351, 7.505], [-3.937, 8.351, 7.505], [-0.0, 2.784, 7.505], [-3.937, 2.784, 7.505], [-9.842, 13.918, 9.481], [-5.905, 8.351, 9.481], [-9.842, 8.351, 9.481], [-1.968, 8.351, 9.481], [1.968, 2.784, 9.481], [-1.968, 2.784, 9.481], [-9.842, 11.134, 9.481], [-5.905, 5.567, 9.481], [-5.905, 11.134, 9.481], [-1.968, 5.567, 9.481], [-13.778, 11.134, 9.481], [1.968, 5.567, 9.481], [-11.786, 11.129, 11.419], [-3.867, 11.099, 11.358], [-7.899, 11.124, 11.422], [-3.931, 5.557, 11.458], [3.863, 5.59, 11.354], [-0.009, 5.561, 11.46], [-11.775, 13.903, 11.461], [-7.906, 8.352, 11.464], [-11.81, 8.344, 11.492], [-3.986, 8.353, 11.485], [0.051, 2.766, 11.488], [-3.936, 2.775, 11.426], [-9.874, 13.85, 13.354], [-5.959, 8.244, 13.366], [-9.806, 8.383, 13.359], [-1.931, 8.35, 13.322], [2.04, 2.849, 13.373], [-1.999, 2.743, 13.319], [-9.856, 11.122, 13.804], [-5.953, 5.498, 13.353], [-6.341, 11.15, 14.056], [-1.981, 5.553, 13.673], [-13.372, 11.088, 14.06], [2.013, 5.61, 13.352], [2.071, 5.976, 15.997], [2.7, 8.558, 16.276], [-0.017, 8.337, 16.227], [3.282, 11.33, 16.087], [0.625, 10.917, 16.092], [-2.12, 10.696, 15.993], [1.198, 13.684, 16.271], [-1.44, 13.347, 16.275], [-4.127, 13.088, 16.215], [-6.834, 12.766, 16.108], [-4.763, 10.456, 16.098], [-3.538, 15.625, 16.135], [-6.279, 15.352, 16.101], [-8.95, 15.044, 16.106], [-5.569, 18.022, 16.1], [-8.306, 17.752, 16.132], [-11.014, 17.357, 16.102], [-7.716, 20.285, 16.216], [5.336, 8.892, 16.273], [3.083, 4.844, 18.309], [3.67, 7.425, 18.32], [0.999, 7.147, 18.318], [4.35, 10.129, 18.297], [1.647, 9.83, 18.307], [-1.039, 9.53, 18.316], [2.252, 12.414, 18.308], [-0.452, 12.113, 18.297], [-3.122, 11.831, 18.31], [-5.822, 11.554, 18.296], [0.228, 14.817, 18.32], [-2.481, 14.525, 18.311], [-5.204, 14.202, 18.296], [-7.892, 13.904, 18.294], [-4.581, 16.836, 18.262], [-7.266, 16.54, 18.26], [-9.962, 16.255, 18.296], [-6.643, 19.177, 18.295], [-9.366, 18.853, 18.312], [2.051, 5.99, 20.572], [2.673, 8.627, 20.572], [-0.021, 8.334, 20.572], [3.294, 11.264, 20.572], [0.601, 10.972, 20.572], [-2.093, 10.678, 20.572], [1.222, 13.609, 20.572], [-1.471, 13.316, 20.572], [-4.164, 13.023, 20.572], [-6.858, 12.73, 20.572], [-4.786, 10.386, 20.572], [-3.543, 15.66, 20.572], [-6.236, 15.367, 20.572], [-8.93, 15.074, 20.572], [-5.615, 18.004, 20.572], [-8.308, 17.711, 20.572], [-11.002, 17.418, 20.572], [-7.687, 20.348, 20.572], [5.366, 8.92, 20.572], [3.087, 4.818, 22.795], [3.709, 7.455, 22.795], [1.015, 7.162, 22.795], [4.33, 10.092, 22.795], [1.637, 9.799, 22.795], [-1.057, 9.506, 22.795], [2.258, 12.436, 22.795], [-0.435, 12.144, 22.795], [-3.129, 11.85, 22.795], [-5.822, 11.558, 22.795], [0.186, 14.781, 22.795], [-2.507, 14.488, 22.795], [-5.2, 14.194, 22.795], [-7.894, 13.902, 22.795], [-4.579, 16.832, 22.795], [-7.272, 16.539, 22.795], [-9.966, 16.246, 22.795], [-6.651, 19.176, 22.795], [-9.344, 18.883, 22.795]]}, "structure_relaxed_by_DFT": {"cell_angstrom": [[3.937, 5.567, 0.0], [-15.746, 11.134, 0.0], [0.0, 0.0, 28.295]], "elements": ["Na", "Na", "Na", "Na", "Na", "Na", "Cl", "Cl", "Cl", "Cl", "Cl", "Cl", "Na", "Na", "Na", "Na", "Na", "Na", "Cl", "Cl", "Cl", "Cl", "Cl", "Cl", "Na", "Na", "Na", "Na", "Na", "Na", "Cl", "Cl", "Cl", "Cl", "Cl", "Cl", "Na", "Na", "Na", "Na", "Na", "Na", "Cl", "Cl", "Cl", "Cl", "Cl", "Cl", "Na", "Na", "Na", "Na", "Na", "Na", "Cl", "Cl", "Cl", "Cl", "Cl", "Cl", "Mo", "Mo", "Mo", "Mo", "Mo", "Mo", "Mo", "Mo", "Mo", "Mo", "Mo", "Mo", "Mo", "Mo", "Mo", "Mo", "Mo", "Mo", "Mo", "Mo", "Mo", "Mo", "Mo", "Mo", "Mo", "Mo", "Mo", "Mo", "Mo", "Mo", "Mo", "Mo", "Mo", "Mo", "Mo", "Mo", "Mo", "Mo", "Mo", "Mo", "Mo", "Mo", "Mo", "Mo", "Mo", "Mo", "Mo", "Mo", "Mo", "Mo", "Mo", "Mo", "Mo", "Mo", "Mo", "Mo", "Mo", "Mo", "Mo", "Mo", "Mo", "Mo", "Mo", "Mo", "Mo", "Mo", "Mo", "Mo", "Mo", "Mo", "Mo", "Mo", "Mo", "Mo", "Mo", "Mo"], "positions_angstrom": [[-9.847, 13.923, 5.679], [-5.91, 8.356, 5.679], [-9.847, 8.356, 5.679], [-1.974, 8.356, 5.679], [1.963, 2.788, 5.679], [-1.974, 2.788, 5.679], [-9.835, 11.134, 5.5], [-5.898, 5.567, 5.5], [-5.898, 11.134, 5.5], [-1.961, 5.567, 5.5], [-13.771, 11.134, 5.5], [1.975, 5.567, 5.5], [-11.8, 11.137, 7.423], [-7.864, 5.57, 7.423], [-7.864, 11.137, 7.423], [-3.927, 5.57, 7.423], [-15.737, 11.137, 7.423], [0.01, 5.57, 7.423], [-11.81, 13.918, 7.505], [-7.873, 8.351, 7.505], [-11.81, 8.351, 7.505], [-3.937, 8.351, 7.505], [-0.0, 2.784, 7.505], [-3.937, 2.784, 7.505], [-9.842, 13.918, 9.481], [-5.905, 8.351, 9.481], [-9.842, 8.351, 9.481], [-1.968, 8.351, 9.481], [1.968, 2.784, 9.481], [-1.968, 2.784, 9.481], [-9.842, 11.134, 9.481], [-5.905, 5.567, 9.481], [-5.905, 11.134, 9.481], [-1.968, 5.567, 9.481], [-13.778, 11.134, 9.481], [1.968, 5.567, 9.481], [-11.774, 11.154, 11.47], [-3.947, 11.093, 11.441], [-7.914, 11.114, 11.471], [-3.927, 5.56, 11.466], [3.947, 5.608, 11.445], [-0.01, 5.574, 11.464], [-11.776, 13.954, 11.41], [-7.909, 8.314, 11.41], [-11.81, 8.35, 11.429], [-3.971, 8.345, 11.422], [0.033, 2.789, 11.423], [-3.937, 2.784, 11.388], [-9.855, 13.931, 13.311], [-5.958, 8.26, 13.299], [-9.829, 8.336, 13.312], [-1.944, 8.342, 13.274], [2.018, 2.876, 13.3], [-1.995, 2.793, 13.274], [-9.848, 11.133, 13.526], [-5.939, 5.495, 13.335], [-6.237, 10.985, 13.77], [-1.968, 5.566, 13.541], [-13.46, 11.281, 13.768], [1.997, 5.639, 13.334], [2.072, 5.988, 16.0], [2.683, 8.614, 16.236], [-0.012, 8.346, 16.177], [3.288, 11.316, 16.111], [0.624, 10.94, 16.114], [-2.095, 10.703, 16.0], [1.23, 13.645, 16.234], [-1.445, 13.316, 16.238], [-4.113, 13.072, 16.178], [-6.813, 12.746, 16.172], [-4.748, 10.46, 16.136], [-3.51, 15.648, 16.105], [-6.232, 15.401, 16.12], [-8.956, 15.083, 16.173], [-5.6, 17.994, 16.12], [-8.322, 17.747, 16.104], [-11.021, 17.368, 16.137], [-7.72, 20.324, 16.178], [5.359, 8.943, 16.238], [3.1, 4.835, 18.317], [3.693, 7.445, 18.305], [1.011, 7.158, 18.304], [4.356, 10.122, 18.304], [1.652, 9.819, 18.308], [-1.033, 9.532, 18.305], [2.262, 12.438, 18.307], [-0.441, 12.136, 18.304], [-3.122, 11.856, 18.317], [-5.812, 11.575, 18.312], [0.222, 14.813, 18.304], [-2.487, 14.517, 18.301], [-5.178, 14.224, 18.3], [-7.884, 13.914, 18.285], [-4.57, 16.844, 18.297], [-7.26, 16.55, 18.297], [-9.955, 16.251, 18.312], [-6.653, 19.17, 18.3], [-9.343, 18.876, 18.302], [2.061, 6.001, 20.541], [2.682, 8.638, 20.541], [-0.011, 8.345, 20.541], [3.304, 11.276, 20.541], [0.61, 10.982, 20.541], [-2.083, 10.69, 20.541], [1.232, 13.62, 20.541], [-1.461, 13.327, 20.541], [-4.155, 13.034, 20.541], [-6.848, 12.74, 20.541], [-4.776, 10.396, 20.541], [-3.533, 15.671, 20.541], [-6.227, 15.378, 20.541], [-8.92, 15.085, 20.541], [-5.605, 18.015, 20.541], [-8.299, 17.722, 20.541], [-10.992, 17.429, 20.541], [-7.677, 20.359, 20.541], [5.376, 8.931, 20.541], [3.097, 4.829, 22.764], [3.718, 7.466, 22.764], [1.025, 7.173, 22.764], [4.34, 10.103, 22.764], [1.646, 9.81, 22.764], [-1.047, 9.517, 22.764], [2.268, 12.448, 22.764], [-0.426, 12.154, 22.764], [-3.119, 11.862, 22.764], [-5.812, 11.568, 22.764], [0.196, 14.792, 22.764], [-2.497, 14.499, 22.764], [-5.191, 14.206, 22.764], [-7.884, 13.912, 22.764], [-4.569, 16.843, 22.764], [-7.263, 16.55, 22.764], [-9.956, 16.257, 22.764], [-6.641, 19.187, 22.764], [-9.335, 18.894, 22.764]]}, "notes_on_the_results": {"warnings": ["The ceramic's highest atom, from which the height is taken, is one Cl that stands 0.32 Å higher than the top of the bare face. It needn't have risen alone."]}, "run_times": ["search of a film's placings with PET-MAD (136 atoms): 72 s on 16 vCPUs (AMD EPYC).", "r²SCAN+rVV10 relaxation of a slab, 5 runs (60 to 136 atoms): 36 to 652 s each on 16 vCPUs (AMD EPYC, Intel Xeon).", "r²SCAN+rVV10 levels of a slab (136 atoms): 154 s on 16 vCPUs (AMD EPYC)."]}